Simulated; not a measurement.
{"formula": "Ba4Cu3Ge20", "space_group": "Pm-3n", "property": "relaxed structure and ground state", "method": {"name": "r²SCAN+rVV10", "program": "dft", "in_general": "The crystal is relaxed with density functional theory in a plane-wave PAW code, using r²SCAN+rVV10, with spin. That is r²SCAN, a meta-GGA functional, with the nonlocal rVV10 term for dispersion forces. DFT starts from a learned potential's guess (PET-MAD or PET-OMat) where that lies near the starting structure, and from the starting structure too where the guess goes far. A few collinear magnetic orders are tried wherever a moment survives, and the relaxation keeps the starting symmetry unless such an order lowers it. All this is at 0 K, for perfectly ordered crystals, without zero-point energy, spin–orbit coupling or a Hubbard U."}, "values": {"volume_Å3_per_atom": 22.29, "density_g_per_cm3": 6.05, "formation_energy_eV_per_atom": -0.338, "cohesive_energy_eV_per_atom": 4.14, "band_gap_eV": 0.0, "magnetic_order": "none"}, "structure": {"cell": {"a": 10.637}, "sites": [["Ba", "2a", 0, 0, 0], ["Ba", "6c", 0.25, 0, 0.5], ["Cu", "6d", 0.25, 0.5, 0], ["Ge", "16i", 0.1832, 0.1832, 0.1832], ["Ge", "24k", 0, 0.1197, 0.3166]], "relaxed_in": "r²SCAN+rVV10", "starting_structure": "a measured one from the Crystallography Open Database", "before_relaxation": {"space_group": "Pm-3n", "cell": {"a": 10.676}, "sites": [["Ba", "2a", 0, 0, 0], ["Ba", "6c", 0.25, 0, 0.5], ["Cu", "6d", 0.25, 0.5, 0], ["Ge", "16i", 0.1832, 0.1832, 0.1832], ["Ge", "24k", 0, 0.1194, 0.3148]]}}, "measured": ["Measured at an unlisted temperature: a = 10.676 Å (Johnsen et al., Chemistry of Materials 18, 4633, 2006; COD 4002394). The relaxed volume is 1.1% smaller. In the measured cell, the relaxed fractional coordinates put every atom within 0.02 Å of its measured place."], "notes_on_the_results": {"notes": ["Relaxed Ba₄Cu₃Ge₂₀: space group Pm-3n, 54 atoms in the primitive cell, 22.29 Å³ per atom, 6.05 g/cm³", "Neighbours: Ba1 has 20 Ge (8 at 3.38 and 12 at 3.60 Å). Ba2 has 20 Ge (8 at 3.54, 8 at 3.96 and 4 at 4.11 Å) and 4 Cu at 3.76 Å. Cu has 4 Ge at 2.39 Å and 4 Ba at 3.76 Å. Ge1 has 4 Ge (1 at 2.46 and 3 at 2.50 Å), 4 Ba (1 at 3.38 and 3 at 3.96 Å) and 3 Cu at 3.96 Å [6 more Ge at 3.90 to 3.97 Å]. Ge2 has 1 Cu at 2.39 Å, 3 Ge (2 at 2.50 and 1 at 2.55 Å) and 4 Ba (2 at 3.54, 1 at 3.60 and 1 at 4.11 Å) [7 more Ge at 3.90 to 4.02 Å].", "Formation energy: −0.338 eV per atom, from bcc Ba (space group Im-3m), fcc Cu (space group Fm-3m) and Ge (space group Fd-3m).", "Magnetism: no moments survive from a start with parallel spins.", "Band gap (r²SCAN+rVV10): none, so it is a metal. Its Fermi level lies about 0.1 eV below a gap of about 0.4 eV, with 2 holes between them for every 54 atoms. The density of states at the Fermi level, averaged over about 0.1 eV, is 0.31 per eV per atom."]}, "run_times": {"this_calculation": ["The learned potential PET-MAD, first guess at the structure, which DFT may not use (54 atoms): 14 s on 4 vCPUs (AMD EPYC).", "r²SCAN+rVV10 single point, 4 runs (54 atoms): from 32 s (3×3×3 k-mesh, spin-polarised) to 3.1 min (5×5×5 k-mesh) on 16 vCPUs (Intel Xeon), summing to 7.1 min.", "r²SCAN+rVV10 relaxation (54 atoms, 32 k-points, 5 steps): 1.9 min on 16 vCPUs (Intel Xeon).", "r²SCAN+rVV10 single point with band energies (54 atoms, 54 k-points, bands at 19 k-points): 59 s on 16 vCPUs (Intel Xeon).", "Together these used 2.7 vCPU-hours."]}}